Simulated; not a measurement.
{"material": "amorphous As₃₁Ge₃₀Se₃₉", "family": "infrared chalcogenide glasses", "design": {"base": "Ge", "second": "As", "second_percent": 31, "third": "Se", "third_percent": 39, "fourth": null, "fourth_percent": 0}, "nominal_atomic_percent": {"As": 31.0, "Ge": 30.0, "Se": 39.0}, "method": "One cell of this glass, which learned potentials quenched from the melt and DFT then relaxed. One cell's values scatter about the glass's. The melts were cooled under a load, which was chosen to bring six trial glasses near their measured densities. So fast a quench leaves more disorder than a real glass has, and the composition may really crystallise or unmix. VASP then calculated the cells in r²SCAN+rVV10 at one k-point, without spin. A cell counts as relaxed if no force is over 0.15 eV/Å. A learned potential proposes how the ions follow a strain or a field, and directions in which it slides are pinned. That can leave one cell's modulus a fifth too high. The moduli are Voigt's averages, an upper bound. Neighbours are counted within 0.4 Å of the sum of their covalent radii but not across four-membered rings, and their means are over the atoms. The mean bond length averages each kind of bond's median. The formation energy is from the elements' crystals and molecules, whose runs had their own cutoff and k-meshes, with no correction. The electrons' responses are plain r²SCAN's. The spectrum is of independent electrons on a finer mesh, with the empty bands raised by HSE06's shift. Tauc's line is fitted where α is 100,000 to 400,000 per cm. The index is at 1550 nm, from that spectrum alone. The index leaves out the defects' absorption, below the Tauc gap or under 0.25 eV in r²SCAN. A nearly gapless cell's index can be a fifth from the others'.", "check_against_measurements": {"summary": "Against measurements on chalcogenide films and glasses, this method's mean error, and its root-mean-square error in a change, were: density 3% low and 4% (32 cases, and 1 with no value); Young's modulus 14% low and 20% (32 cases); index 7% high and 11% (18 cases); dielectric constant κ 4% high and 24% (8 cases, and 2 with no value); Tauc gap 22% low and 29% (27 cases). Over amorphous materials of all sorts, they were 1% high and 2% for 50 bond lengths, and 1% high and 13% for 53 coordination numbers. Between like materials the Tauc gap did no better than predicting no change. There were too few cases to judge dielectric constant κ. No formation energy or thermal conductivity was compared.", "properties": {"density": {"bar": "met", "least_change_taken_as_resolved": "10%"}, "Young's modulus": {"bar": "missed, with an error in a change of 20%, against a bar of 13% and 44% for predicting no change", "least_change_taken_as_resolved": "22%"}, "refractive index": {"bar": "missed, with an error in a change of 11%, against a bar of 3.5% and 22% for predicting no change", "least_change_taken_as_resolved": "13%"}, "mean bond length": {"bar": "missed, with an error in a change of 2.7% among films, against a bar of 2% and 22% for predicting no change", "least_change_taken_as_resolved": "4%"}, "mean coordination number": {"bar": "missed, with an error in a change of 13% (15% among films), against a bar of 10% and 69% for predicting no change", "least_change_taken_as_resolved": "17%"}}, "failed": {"Tauc gap, between like materials": "an error in a change of 29%, against a bar of 9% and 24% for predicting no change"}}, "atoms_in_the_cell": {"As": 30, "Ge": 29, "Se": 38}, "density_g_per_cm3": 4.769, "youngs_modulus_gpa": 31.963, "mean_coordination": 2.907, "mean_bond_length_angstrom": 2.443, "formation_energy_ev_per_atom": -0.066, "bulk_modulus_gpa": 23.16, "shear_modulus_gpa": 12.584, "failures": [], "structure_from_the_learned_potential": {"cubic_cell_side_angstrom": 13.722, "positions_angstrom": {"As": [[8.494, 6.072, 1.728], [0.513, 4.238, 8.59], [13.2, 5.705, 11.56], [2.424, 5.204, 2.249], [10.804, 5.129, 11.324], [7.468, 6.828, 6.143], [5.094, 0.764, 0.659], [11.79, 11.237, 2.365], [4.829, 9.16, 5.083], [12.3, 6.597, 8.026], [7.513, 5.21, 13.354], [12.601, 7.755, 10.282], [10.338, 5.44, 8.892], [0.396, 3.861, 2.871], [0.889, 10.556, 0.799], [12.667, 10.183, 6.191], [11.049, 12.034, 6.059], [3.141, 1.707, 1.991], [5.54, 2.849, 10.203], [2.441, 5.984, 4.6], [4.059, 13.12, 12.545], [4.521, 2.566, 3.958], [5.764, 12.522, 2.059], [0.083, 5.178, 4.985], [2.489, 10.413, 10.198], [5.303, 7.737, 7.094], [6.471, 7.196, 2.574], [6.098, 5.531, 4.439], [12.764, 1.214, 10.373], [0.791, 3.15, 6.33]], "Ge": [[13.075, 10.007, 12.541], [12.259, 0.292, 12.606], [7.988, 4.257, 3.341], [7.179, 8.588, 4.461], [9.567, 11.292, 10.781], [8.934, 1.964, 9.807], [9.126, 0.401, 3.218], [4.203, 0.761, 10.413], [5.558, 11.274, 11.12], [1.179, 2.472, 10.193], [12.339, 12.813, 4.156], [3.043, 3.82, 5.541], [11.115, 8.334, 6.645], [4.854, 11.33, 7.88], [9.344, 2.337, 6.281], [6.775, 10.934, 0.331], [12.958, 6.352, 0.26], [11.728, 13.505, 8.092], [11.992, 8.831, 2.949], [0.849, 8.763, 9.315], [2.588, 5.53, 8.642], [10.953, 2.725, 11.032], [4.151, 4.197, 11.782], [9.396, 11.503, 2.868], [1.722, 12.373, 13.112], [7.296, 7.391, 12.193], [1.201, 7.166, 1.467], [2.808, 13.484, 3.496], [9.02, 7.398, 9.488]], "Se": [[2.51, 11.277, 7.972], [0.564, 8.394, 3.415], [5.147, 4.884, 0.158], [8.613, 9.871, 1.286], [2.391, 0.867, 8.935], [11.433, 1.051, 3.12], [8.641, 10.528, 4.907], [11.451, 8.173, 0.662], [2.244, 8.717, 13.696], [3.645, 11.486, 2.42], [7.782, 2.97, 7.976], [9.152, 9.135, 7.836], [9.861, 4.129, 4.814], [9.428, 13.368, 9.156], [5.834, 13.178, 9.108], [12.996, 10.469, 8.528], [7.31, 2.054, 11.587], [0.888, 13.18, 4.899], [5.852, 9.424, 8.837], [3.421, 6.252, 10.758], [5.413, 11.413, 5.637], [0.722, 11.899, 10.955], [2.163, 2.955, 12.353], [11.508, 2.053, 7.162], [2.021, 7.626, 7.56], [6.828, 6.557, 9.97], [10.667, 7.432, 4.403], [10.466, 1.725, 13.165], [4.405, 0.46, 5.13], [8.304, 0.384, 5.453], [11.221, 11.81, 12.72], [7.622, 12.287, 12.211], [9.415, 8.391, 11.678], [4.355, 4.404, 7.482], [12.249, 4.412, 1.431], [7.834, 2.157, 2.107], [5.631, 9.033, 13.01], [0.356, 0.338, 0.428]]}}, "structure_relaxed_by_dft": {"cubic_cell_side_angstrom": 13.682, "positions_angstrom": {"As": [[8.414, 6.085, 1.709], [0.525, 4.254, 8.562], [13.111, 5.696, 11.445], [2.471, 5.285, 2.161], [10.725, 5.047, 11.172], [7.455, 6.829, 6.103], [4.905, 1.019, 0.677], [11.705, 11.24, 2.294], [4.729, 9.182, 5.176], [12.334, 6.569, 7.942], [7.641, 4.879, 13.362], [12.52, 7.776, 10.184], [10.367, 5.347, 8.709], [0.472, 3.962, 2.87], [0.935, 10.656, 0.812], [12.631, 10.148, 6.119], [10.935, 11.968, 5.973], [2.963, 1.76, 2.075], [5.466, 2.8, 10.163], [2.491, 6.115, 4.522], [4.061, 13.107, 12.61], [4.474, 2.542, 3.999], [5.808, 12.925, 2.177], [0.14, 5.303, 4.977], [2.509, 10.298, 10.276], [5.325, 7.745, 7.176], [6.281, 7.038, 2.55], [6.108, 5.413, 4.463], [12.768, 1.134, 10.403], [0.826, 3.207, 6.291]], "Ge": [[13.078, 10.108, 12.474], [12.184, 0.362, 12.668], [8.082, 4.278, 3.385], [7.036, 8.569, 4.377], [9.466, 11.269, 10.775], [8.885, 1.832, 9.738], [9.108, 0.401, 3.192], [4.21, 0.683, 10.39], [5.482, 10.605, 11.897], [1.153, 2.497, 10.22], [12.282, 12.773, 4.121], [3.057, 3.949, 5.513], [11.094, 8.286, 6.551], [4.998, 11.318, 8.029], [9.393, 2.321, 6.271], [6.518, 11.352, 0.36], [12.916, 6.404, 0.17], [11.656, 13.312, 8.067], [11.916, 8.849, 2.87], [0.849, 8.759, 9.258], [2.608, 5.521, 8.66], [10.909, 2.639, 10.925], [4.147, 4.142, 11.776], [9.264, 11.453, 2.765], [1.736, 12.492, 13.109], [7.306, 6.947, 12.03], [1.229, 7.238, 1.354], [2.783, 13.441, 3.545], [9.001, 7.27, 9.323]], "Se": [[2.653, 11.221, 8.074], [0.538, 8.402, 3.324], [5.232, 4.694, 0.169], [8.257, 9.968, 1.2], [2.364, 0.902, 8.939], [11.408, 1.09, 3.129], [8.586, 10.452, 4.812], [11.364, 8.198, 0.607], [2.36, 8.866, 13.665], [3.811, 11.562, 2.44], [7.807, 2.956, 7.934], [9.099, 9.035, 7.7], [9.955, 4.15, 4.861], [9.254, 13.218, 8.979], [5.841, 13.326, 8.935], [13.04, 10.515, 8.435], [7.285, 2.046, 11.539], [0.847, 13.081, 4.917], [5.917, 9.329, 8.948], [3.448, 6.241, 10.776], [5.399, 11.401, 5.731], [0.775, 11.909, 10.946], [2.127, 2.995, 12.38], [11.515, 1.963, 7.217], [2.068, 7.623, 7.541], [6.944, 6.132, 9.793], [10.643, 7.415, 4.311], [10.39, 1.816, 13.156], [4.199, 0.537, 5.309], [8.257, 0.435, 5.424], [11.185, 11.84, 12.697], [7.547, 12.331, 11.983], [9.264, 8.24, 11.508], [4.375, 4.451, 7.46], [12.365, 4.373, 1.301], [7.922, 2.212, 2.082], [5.702, 8.307, 12.998], [0.318, 0.424, 0.522]]}}, "run_times": ["melt and quench on a learned NEP in LAMMPS, and an anneal on PET-MAD-S 1.6, 6 runs (97 to 103 atoms): 737 to 1,331 s each on 4 vCPUs (AMD EPYC, Intel Xeon).", "r²SCAN+rVV10 relaxation in VASP, 6 runs (97 to 103 atoms): 491 to 1,533 s each on 16 vCPUs (AMD EPYC, Intel Xeon).", "r²SCAN response to a field in VASP, with no result: 5,835 s on 16 vCPUs (AMD EPYC).", "r²SCAN+rVV10 elastic constants in VASP, 6 runs (97 to 103 atoms): 662 to 1,570 s each on 16 vCPUs (AMD EPYC, Intel Xeon).", "HSE06 levels in VASP, 4 runs (97 to 103 atoms): 158 to 241 s each on 16 vCPUs (AMD EPYC, Intel Xeon).", "r²SCAN optical spectrum in VASP, 4 runs (97 to 103 atoms): 304 to 610 s each on 16 vCPUs (AMD EPYC, Intel Xeon).", "r²SCAN response to a field in VASP, 3 runs (97 to 103 atoms): 1,370 to 3,861 s each on 16 vCPUs (AMD EPYC, Intel Xeon).", "r²SCAN+rVV10 force constants in VASP, 3 runs (97 to 103 atoms): 456 to 850 s each on 16 vCPUs (AMD EPYC)."]}